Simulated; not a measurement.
{"material": "Ag(001) on ZrSi(210) (FeB structure)", "family": "metal films on silicides and a germanide", "design": {"metal": "Ag(001)", "substrate": "ZrSi(210)"}, "interface": "Ag(001) on ZrSi(210) (FeB structure)", "metal_structure": "fcc", "model": "A clean film on a clean face, at 0 K. It is strained to a common cell with at least six of its atoms to a layer, and never to a smaller one or a multiple of that, even where the two lattices match, so it usually meets the face at many different sites. The work of adhesion is the work to part them, or twice the metal's surface energy if that is less. The contact angle follows from it by the Young–Dupré equation.", "method": "r²SCAN+rVV10 with PAW at 450 eV, in the DFT code. The learned potential PET-MAD searched for the face's reconstruction and the film's placing, and DFT relaxed the lowest that it found, with the ceramic's lower half held and the film's outer layers rigid. There is no dipole correction. Each material's crystal and surface energy, and an insulator's band edges, were calculated once beforehand, and aren't among this design's timed runs.", "check_against_measurements": {"summary": "No measurement of wetting was found for these crystals, so the values are unchecked. On insulating oxides and halides, the same method's changes were 0.73 J/m² off, against 0.84 for predicting none.", "properties": {}}, "work_of_adhesion_J_per_m2": 2.11, "work_to_part_J_per_m2": 2.11, "work_to_part_before_sides_relax_J_per_m2": 2.26, "work_to_part_by_PET_MAD_J_per_m2": 1.81, "given_back_as_sides_relax_J_per_m2": {"film": 0.11, "ceramic": 0.05}, "contact_angle_degrees": 51, "metal_surface_energy_J_per_m2": 1.29, "ceramic_surface_energy_mean_of_both_faces_J_per_m2": 1.79, "first_layer_above_highest_ceramic_atom_angstrom": 1.87, "first_layer_to_nearest_ceramic_atom": {"Ag–Si": {"least_angstrom": 2.43, "mean_angstrom": 2.69, "film_atoms": 13, "film_atoms_near_the_least": 9, "near_means_within_angstrom": 0.35}, "Ag–Zr": {"least_angstrom": 2.81, "mean_angstrom": 3.01, "film_atoms": 13, "film_atoms_near_the_least": 11, "near_means_within_angstrom": 0.35}}, "in_the_top_angstrom_of_a_cell_of_the_bare_face": "4 Si and 4 Zr", "area_angstrom2": 109.4, "film_principal_strains": [0.0214, -0.0081], "angle_as_laid_between_film_shortest_in_plane_bond_and_face_shortest_repeat_degrees": 32.9, "k_mesh": [3, 3, 1], "crystals": ["ZrSi is indexed in Pnma, with a = 6.993 Å, b = 3.785 Å, c = 5.306 Å, as DFT relaxed it. It started from the Materials Project's entry mp-893, which PET-MAD relaxed first."], "structure_relaxed_by_PET_MAD": {"cell_angstrom": [[-10.306, 0.0, 0.0], [0.0, -10.612, 0.0], [0.0, 0.0, 27.939]], "elements": ["Si", "Si", "Si", "Si", "Zr", "Zr", "Zr", "Zr", "Zr", "Zr", "Zr", "Zr", "Si", "Si", "Si", "Si", "Si", "Si", "Si", "Si", "Zr", "Zr", "Zr", "Zr", "Zr", "Zr", "Zr", "Zr", "Si", "Si", "Si", "Si", "Si", "Si", "Si", "Si", "Zr", "Zr", "Zr", "Zr", "Zr", "Zr", "Zr", "Zr", "Si", "Si", "Si", "Si", "Si", "Si", "Si", "Si", "Zr", "Zr", "Zr", "Zr", "Zr", "Zr", "Zr", "Zr", "Si", "Si", "Si", "Si", "Ag", "Ag", "Ag", "Ag", "Ag", "Ag", "Ag", "Ag", "Ag", "Ag", "Ag", "Ag", "Ag", "Ag", "Ag", "Ag", "Ag", "Ag", "Ag", "Ag", "Ag", "Ag", "Ag", "Ag", "Ag", "Ag", "Ag", "Ag", "Ag", "Ag", "Ag", "Ag", "Ag", "Ag", "Ag", "Ag", "Ag", "Ag", "Ag", "Ag", "Ag", "Ag", "Ag", "Ag", "Ag", "Ag", "Ag", "Ag", "Ag", "Ag", "Ag", "Ag"], "positions_angstrom": [[-3.272, -3.408, 5.5], [-3.272, -8.714, 5.5], [-8.425, -4.552, 5.5], [-8.425, -9.858, 5.5], [-0.593, -3.302, 5.85], [-0.593, -8.608, 5.85], [-5.746, -4.658, 5.85], [-5.746, -9.964, 5.85], [-2.663, -0.666, 6.326], [-2.663, -5.972, 6.326], [-7.816, -1.987, 6.326], [-7.816, -7.293, 6.326], [-5.083, -1.957, 6.205], [-5.083, -7.263, 6.205], [-10.236, -0.697, 6.206], [-10.236, -6.003, 6.206], [-6.059, -3.343, 8.141], [-6.059, -8.65, 8.141], [-0.906, -4.616, 8.142], [-0.906, -9.922, 8.142], [-3.336, -3.307, 8.307], [-3.336, -8.613, 8.307], [-8.488, -4.652, 8.307], [-8.488, -9.958, 8.307], [-5.422, -0.662, 8.825], [-5.422, -5.969, 8.825], [-0.268, -1.991, 8.825], [-0.268, -7.297, 8.825], [-7.848, -1.926, 8.988], [-7.848, -7.232, 8.988], [-2.694, -0.727, 8.988], [-2.694, -6.033, 8.988], [-8.777, -3.388, 10.717], [-8.775, -8.697, 10.716], [-3.624, -4.576, 10.722], [-3.624, -9.881, 10.706], [-6.055, -3.306, 10.889], [-6.051, -8.614, 10.876], [-0.899, -4.659, 10.883], [-0.897, -9.966, 10.882], [-8.106, -0.664, 11.451], [-8.108, -5.968, 11.418], [-2.954, -1.998, 11.402], [-2.952, -7.301, 11.405], [-0.227, -1.96, 11.544], [-0.225, -7.261, 11.556], [-5.382, -0.697, 11.55], [-5.379, -6.0, 11.546], [-6.34, -4.612, 13.423], [-6.329, -9.926, 13.406], [-1.18, -3.338, 13.387], [-1.174, -8.662, 13.404], [-8.782, -3.325, 13.432], [-8.75, -8.613, 13.423], [-3.595, -4.645, 13.456], [-3.623, -9.96, 13.411], [-0.508, -0.621, 13.846], [-0.578, -5.954, 13.87], [-5.683, -2.035, 13.86], [-5.675, -7.298, 13.848], [-2.959, -1.888, 14.132], [-3.01, -7.301, 14.132], [-8.134, -0.757, 14.276], [-8.158, -6.046, 14.18], [-16.398, -10.986, 16.258], [-10.066, -12.168, 16.412], [-7.59, -13.505, 16.209], [-14.273, -12.967, 16.362], [-11.759, -14.37, 16.036], [-9.327, -15.885, 16.305], [-7.132, -17.852, 16.326], [-15.812, -15.412, 16.032], [-13.28, -16.75, 16.297], [-10.968, -18.662, 16.086], [-8.646, -9.68, 16.259], [-14.776, -19.293, 16.198], [-12.557, -10.568, 16.188], [-6.578, -9.126, 18.343], [-10.601, -10.01, 18.298], [-8.124, -11.588, 18.386], [-14.488, -10.766, 18.331], [-12.152, -12.48, 18.331], [-9.729, -14.073, 18.39], [-7.347, -15.691, 18.326], [-16.113, -13.257, 18.367], [-13.735, -14.9, 18.34], [-11.318, -16.482, 18.268], [-9.052, -18.173, 18.317], [-15.31, -17.321, 18.274], [-12.886, -18.939, 18.303], [-16.492, -11.206, 20.402], [-10.149, -12.022, 20.402], [-7.771, -13.655, 20.402], [-14.113, -12.839, 20.402], [-11.735, -14.472, 20.402], [-9.356, -16.104, 20.402], [-6.978, -17.737, 20.402], [-15.699, -15.288, 20.402], [-13.32, -16.921, 20.402], [-10.942, -18.553, 20.402], [-8.564, -9.574, 20.402], [-14.906, -19.37, 20.402], [-12.528, -10.39, 20.402], [-6.582, -9.165, 22.439], [-10.546, -9.982, 22.439], [-8.167, -11.614, 22.439], [-14.51, -10.798, 22.439], [-12.131, -12.431, 22.439], [-9.753, -14.063, 22.439], [-7.375, -15.696, 22.439], [-16.095, -13.247, 22.439], [-13.717, -14.88, 22.439], [-11.338, -16.512, 22.439], [-8.96, -18.145, 22.439], [-15.302, -17.329, 22.439], [-12.924, -18.961, 22.439]]}, "structure_relaxed_by_DFT": {"cell_angstrom": [[-10.306, 0.0, 0.0], [0.0, -10.612, 0.0], [0.0, 0.0, 27.939]], "elements": ["Si", "Si", "Si", "Si", "Zr", "Zr", "Zr", "Zr", "Zr", "Zr", "Zr", "Zr", "Si", "Si", "Si", "Si", "Si", "Si", "Si", "Si", "Zr", "Zr", "Zr", "Zr", "Zr", "Zr", "Zr", "Zr", "Si", "Si", "Si", "Si", "Si", "Si", "Si", "Si", "Zr", "Zr", "Zr", "Zr", "Zr", "Zr", "Zr", "Zr", "Si", "Si", "Si", "Si", "Si", "Si", "Si", "Si", "Zr", "Zr", "Zr", "Zr", "Zr", "Zr", "Zr", "Zr", "Si", "Si", "Si", "Si", "Ag", "Ag", "Ag", "Ag", "Ag", "Ag", "Ag", "Ag", "Ag", "Ag", "Ag", "Ag", "Ag", "Ag", "Ag", "Ag", "Ag", "Ag", "Ag", "Ag", "Ag", "Ag", "Ag", "Ag", "Ag", "Ag", "Ag", "Ag", "Ag", "Ag", "Ag", "Ag", "Ag", "Ag", "Ag", "Ag", "Ag", "Ag", "Ag", "Ag", "Ag", "Ag", "Ag", "Ag", "Ag", "Ag", "Ag", "Ag", "Ag", "Ag", "Ag", "Ag"], "positions_angstrom": [[-3.272, -3.408, 5.5], [-3.272, -8.714, 5.5], [-8.425, -4.552, 5.5], [-8.425, -9.858, 5.5], [-0.593, -3.302, 5.85], [-0.593, -8.608, 5.85], [-5.746, -4.658, 5.85], [-5.746, -9.964, 5.85], [-2.663, -0.666, 6.326], [-2.663, -5.972, 6.326], [-7.816, -1.987, 6.326], [-7.816, -7.293, 6.326], [-5.083, -1.957, 6.205], [-5.083, -7.263, 6.205], [-10.236, -0.697, 6.206], [-10.236, -6.003, 6.206], [-6.059, -3.343, 8.141], [-6.059, -8.65, 8.141], [-0.906, -4.616, 8.142], [-0.906, -9.922, 8.142], [-3.336, -3.307, 8.307], [-3.336, -8.613, 8.307], [-8.488, -4.652, 8.307], [-8.488, -9.958, 8.307], [-5.422, -0.662, 8.825], [-5.422, -5.969, 8.825], [-0.268, -1.991, 8.825], [-0.268, -7.297, 8.825], [-7.848, -1.926, 8.988], [-7.848, -7.232, 8.988], [-2.694, -0.727, 8.988], [-2.694, -6.033, 8.988], [-8.815, -3.391, 10.715], [-8.816, -8.699, 10.704], [-3.665, -4.582, 10.711], [-3.665, -9.887, 10.699], [-6.096, -3.323, 10.898], [-6.091, -8.632, 10.885], [-0.94, -4.651, 10.894], [-0.939, -9.955, 10.892], [-8.162, -0.669, 11.442], [-8.168, -5.975, 11.392], [-3.009, -2.0, 11.381], [-3.014, -7.309, 11.387], [-0.281, -1.958, 11.543], [-0.292, -7.264, 11.561], [-5.445, -0.706, 11.554], [-5.444, -6.01, 11.548], [-6.424, -4.638, 13.41], [-6.413, -9.951, 13.42], [-1.26, -3.336, 13.37], [-1.259, -8.662, 13.412], [-8.867, -3.347, 13.436], [-8.835, -8.636, 13.399], [-3.676, -4.646, 13.429], [-3.702, -9.957, 13.395], [-0.579, -0.622, 13.837], [-0.646, -5.956, 13.879], [-5.736, -2.067, 13.839], [-5.75, -7.324, 13.844], [-3.02, -1.869, 14.116], [-3.085, -7.29, 14.122], [-8.191, -0.803, 14.3], [-8.224, -6.095, 14.159], [-16.359, -10.909, 16.135], [-10.055, -12.156, 16.363], [-7.56, -13.433, 16.156], [-14.322, -13.014, 16.301], [-11.759, -14.338, 15.977], [-9.318, -15.818, 16.234], [-7.176, -17.852, 16.294], [-15.839, -15.441, 15.964], [-13.255, -16.704, 16.236], [-10.992, -18.714, 16.026], [-8.648, -9.675, 16.213], [-14.726, -19.251, 16.158], [-12.602, -10.627, 16.152], [-6.574, -9.118, 18.257], [-10.61, -10.025, 18.217], [-8.107, -11.573, 18.315], [-14.51, -10.77, 18.253], [-12.155, -12.487, 18.255], [-9.73, -14.062, 18.31], [-7.349, -15.678, 18.247], [-16.12, -13.247, 18.302], [-13.734, -14.893, 18.272], [-11.307, -16.474, 18.179], [-9.078, -18.18, 18.24], [-15.314, -17.308, 18.19], [-12.877, -18.937, 18.24], [-16.492, -11.202, 20.293], [-10.15, -12.018, 20.293], [-7.771, -13.651, 20.293], [-14.114, -12.835, 20.293], [-11.735, -14.468, 20.293], [-9.357, -16.1, 20.293], [-6.979, -17.733, 20.293], [-15.699, -15.284, 20.293], [-13.321, -16.916, 20.293], [-10.942, -18.549, 20.293], [-8.564, -9.569, 20.293], [-14.906, -19.366, 20.293], [-12.528, -10.386, 20.293], [-6.582, -9.161, 22.33], [-10.546, -9.978, 22.33], [-8.168, -11.61, 22.33], [-14.51, -10.794, 22.33], [-12.132, -12.427, 22.33], [-9.753, -14.059, 22.33], [-7.375, -15.692, 22.33], [-16.096, -13.243, 22.33], [-13.717, -14.876, 22.33], [-11.339, -16.508, 22.33], [-8.961, -18.141, 22.33], [-15.303, -17.325, 22.33], [-12.924, -18.957, 22.33]]}, "run_times": ["search of a film's placings with PET-MAD (116 atoms): 76 s on 16 vCPUs (AMD EPYC).", "r²SCAN+rVV10 relaxation of a slab, 5 runs (52 to 116 atoms): 60 to 489 s each on 16 vCPUs (AMD EPYC)."]}